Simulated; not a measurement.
{"material": "ZrCu₅ on diamond(001)", "family": "contacts to diamond", "design": {"semiconductor": "diamond", "face": "(001)", "contact": "ZrCu5", "termination": null}, "name": "ZrCu₅ on diamond(001)", "semiconductor": "diamond", "semiconductor_face": "(001)", "contact": "ZrCu5", "contact_structure": "relaxed from COD 1524372", "contact_space_group": "F-43m", "spin": "none, so any magnetic order is left out", "terminating_element": null, "segregated_element": null, "method": "Periodic cells of alternating semiconductor and contact, each with two interfaces and its own orientation of the contact, which takes the strain. The learned potential PET-MAD chose each cell's endings and arrangement. Our DFT code then relaxed all but the semiconductor's middle in r²SCAN (PAW, 480 eV). A barrier joins r²SCAN's Fermi level to the bulk's HSE06 band edges through the electrostatic potential in that middle, with spin–orbit coupling in the valence edge. It and the interface energy are means of the cell's two interfaces. The interface energy is against the bulk semiconductor and the strained contact, whose strain energy is the learned potential's, at the chemical potentials given, which are in the middle of any range that is left free, and against the pure element for any added atoms. That with no reservoir has each cell at the potentials that favour it least, of those that the two crystals allow. A relaxation has settled once its forces are under 0.12 eV/Å and the next step promises under 0.03 eV, or once they are under 0.35 eV/Å and two steps have gained under 0.03 eV.", "check_against_measurements": {"summary": "This method failed its comparison with measurements on such contacts. Against published hole barriers of 38 contacts on bare or terminated diamond, it was 0.62 eV off (root mean square), and 0.31 eV too high on average. The difference between two contacts or terminations was 0.66 eV off, which ties with the 0.67 eV of predicting none. Compounds and interface energies are unchecked. That comparison came before terminated faces were made to keep their order, and a rerun of most of those cases was no better. The calculated gap is 5.30 eV, against a measured 5.47 (as quoted by Baumann and Nemanich, Journal of Applied Physics 83, 2072, 1998). So these values are this method's, and aren't known to be a real contact's.", "properties": {}}, "notes": ["with one cell, the barrier is that of the arrangement found, and another search could give a different one", "every interface is clean and at 0 K; the search lets the outer 3 to 4 Å of each crystal mix, which for a reactive metal can take up most or all of the contact, as that may be only 11 Å thick", "the search is short and can miss the lowest arrangement, and the barriers have no image lowering or band bending", "the k-mesh is shifted to leave out the zone's centre, so states at a band's very edge aren't sampled; a negative barrier means that the Fermi level lies in the band, and its size is rough", "VASP supplied the band edges' small steps from the k-mesh to the true extrema, and the spin–orbit shift"], "electron_barrier_eV": 3.94, "hole_barrier_eV": 1.36, "hse06_band_gap_eV": 5.3, "interface_energy_J_per_m2": 3.15, "interface_energy_with_no_reservoir_J_per_m2": 3.41, "values_are": "means over the cells", "cells_without_a_result": 0, "barrier_standard_error_eV": 0.22, "barrier_standard_error_is": "from the difference between a cell's two interfaces", "chemical_potentials_against_the_elements_eV": {"C": 0.0, "Zr": -0.41, "Cu": -0.08}, "cells": [{"contact_face": "(100)", "contact_strains_percent": [4.3, 4.3], "area_angstrom2": 25.4, "formula": "C76Cu20Zr6", "electron_barrier_eV": 3.94, "hole_barrier_eV": 1.36, "interface_energy_J_per_m2": 3.15, "rough_electron_barriers_at_the_semiconductors_upper_and_lower_faces_from_the_field_in_its_middle_eV": [4.17, 3.72], "k_mesh": [6, 6, 1], "largest_force_eV_per_angstrom": 0.32, "relaxation_settled": true, "thickest_mixed_layer_angstrom": 0.0, "contact_atoms": 26, "contact_atoms_over_3.6_angstrom_from_the_semiconductors": 19, "structure_from_the_learned_potential": {"lattice_angstrom": [[5.035, 0.0, 0.0], [0.0, 5.035, 0.0], [-0.439, -0.205, 32.401]], "species": ["Zr", "Cu", "Cu", "Cu", "Cu", "Cu", "Zr", "Zr", "C", "C", "C", "C", "C", "C", "C", "C", "C", "C", "C", "C", "C", "C", "C", "C", "C", "C", "C", "C", "C", "C", "C", "C", "C", "C", "C", "C", "C", "C", "C", "C", "C", "C", "C", "C", "C", "C", "C", "C", "C", "C", "C", "C", "C", "C", "C", "C", "C", "C", "C", "C", "C", "C", "C", "C", "C", "C", "C", "C", "C", "C", "C", "C", "C", "C", "C", "C", "C", "C", "C", "C", "C", "C", "C", "C", "Zr", "Cu", "Cu", "Cu", "Cu", "Cu", "Zr", "Cu", "Cu", "Cu", "Cu", "Cu", "Zr", "Cu", "Cu", "Cu", "Cu", "Cu"], "cartesian_positions_angstrom": [[0.458, 2.822, -12.532], [4.427, 0.439, -11.751], [1.969, 4.94, -11.244], [2.805, 2.497, -11.219], [4.356, 3.79, -10.13], [0.875, 1.61, -10.053], [3.605, 1.24, -8.89], [1.28, 3.792, -8.448], [2.925, 2.522, -7.074], [4.621, 0.01, -7.083], [2.916, 5.037, -7.066], [4.626, 2.523, -7.086], [4.945, 3.786, -6.265], [2.599, 3.778, -6.248], [4.956, 1.264, -6.251], [2.601, 1.263, -6.236], [1.249, 3.78, -5.409], [1.255, 1.267, -5.423], [3.779, 3.789, -5.26], [3.781, 1.26, -5.259], [1.257, 2.516, -4.49], [1.253, 5.033, -4.493], [3.783, 2.531, -4.4], [3.778, 0.012, -4.409], [2.518, 2.518, -3.561], [2.518, 0.0, -3.561], [0.0, 2.518, -3.561], [0.0, 0.0, -3.561], [2.518, 3.777, -2.67], [2.518, 1.259, -2.67], [0.0, 3.777, -2.67], [0.0, 1.259, -2.67], [3.777, 1.259, -1.78], [3.777, 3.777, -1.78], [1.259, 1.259, -1.78], [1.259, 3.777, -1.78], [3.777, 2.518, -0.89], [3.777, 5.036, -0.89], [1.259, 2.518, -0.89], [1.259, 5.036, -0.89], [0.0, 0.0, 0.0], [0.0, 2.518, 0.0], [2.518, 0.0, 0.0], [2.518, 2.518, 0.0], [0.0, 1.259, 0.89], [0.0, 3.777, 0.89], [2.518, 1.259, 0.89], [2.518, 3.777, 0.89], [1.259, 3.777, 1.78], [1.259, 1.259, 1.78], [3.777, 3.777, 1.78], [3.777, 1.259, 1.78], [1.259, 0.0, 2.67], [1.259, 2.518, 2.67], [3.777, 0.0, 2.67], [3.777, 2.518, 2.67], [2.518, 2.518, 3.561], [2.518, 0.0, 3.561], [5.036, 2.518, 3.561], [5.036, 0.0, 3.561], [0.001, 3.787, 4.442], [5.03, 1.245, 4.452], [2.519, 3.79, 4.445], [2.514, 1.248, 4.447], [1.249, 1.237, 5.342], [3.783, 3.787, 5.33], [1.256, 3.791, 5.326], [3.777, 1.245, 5.344], [1.249, 2.517, 6.175], [3.787, 2.518, 6.174], [3.778, 5.031, 6.281], [1.252, -0.008, 6.278], [2.521, 2.524, 7.002], [-0.002, 2.511, 7.031], [2.512, 5.037, 7.192], [5.034, 0.001, 7.224], [2.507, 1.368, 8.005], [2.52, 3.674, 8.008], [5.035, 3.68, 8.041], [-0.005, 1.352, 8.044], [3.767, 1.69, 8.841], [3.774, 3.336, 8.84], [1.265, 3.345, 8.844], [1.253, 1.697, 8.844], [2.516, 5.033, 10.063], [3.809, 2.513, 10.762], [1.22, 2.514, 10.763], [5.029, -0.007, 11.867], [2.514, 3.752, 12.494], [2.516, 1.277, 12.495], [5.033, 2.518, 13.314], [3.765, -0.005, 14.123], [1.268, -0.004, 14.123], [2.507, 2.511, 14.953], [5.038, 1.249, 15.804], [5.034, 3.788, 15.815], [2.519, -0.007, 16.597], [1.266, 2.527, 17.4], [3.755, 2.506, 17.398], [5.04, 0.044, 18.232], [2.566, 3.771, 19.13], [2.437, 1.174, 19.055]]}, "structure_relaxed_in_r2scan": {"lattice_angstrom": [[5.035, 0.0, 0.0], [0.0, 5.035, 0.0], [-0.513, -0.201, 32.434]], "species": ["Zr", "Cu", "Cu", "Cu", "Cu", "Cu", "Zr", "Zr", "C", "C", "C", "C", "C", "C", "C", "C", "C", "C", "C", "C", "C", "C", "C", "C", "C", "C", "C", "C", "C", "C", "C", "C", "C", "C", "C", "C", "C", "C", "C", "C", "C", "C", "C", "C", "C", "C", "C", "C", "C", "C", "C", "C", "C", "C", "C", "C", "C", "C", "C", "C", "C", "C", "C", "C", "C", "C", "C", "C", "C", "C", "C", "C", "C", "C", "C", "C", "C", "C", "C", "C", "C", "C", "C", "C", "Zr", "Cu", "Cu", "Cu", "Cu", "Cu", "Zr", "Cu", "Cu", "Cu", "Cu", "Cu", "Zr", "Cu", "Cu", "Cu", "Cu", "Cu"], "cartesian_positions_angstrom": [[0.524, 2.882, -12.589], [4.555, 0.452, -11.811], [2.094, 4.874, -11.184], [2.926, 2.451, -11.227], [4.39, 3.845, -10.154], [0.948, 1.594, -10.115], [3.678, 1.258, -8.867], [1.301, 3.78, -8.453], [2.926, 2.521, -7.08], [4.632, -0.002, -7.096], [2.925, 5.026, -7.081], [4.636, 2.513, -7.092], [4.935, 3.772, -6.256], [2.609, 3.774, -6.239], [4.955, 1.255, -6.256], [2.599, 1.256, -6.251], [1.252, 3.786, -5.419], [1.258, 1.26, -5.434], [3.776, 3.77, -5.253], [3.778, 1.257, -5.27], [1.257, 2.521, -4.505], [1.259, 5.042, -4.498], [3.778, 2.51, -4.408], [3.777, -0.001, -4.413], [2.518, 2.518, -3.561], [2.518, 0.0, -3.561], [0.0, 2.518, -3.561], [0.0, 0.0, -3.561], [2.518, 3.777, -2.67], [2.518, 1.259, -2.67], [0.0, 3.777, -2.67], [0.0, 1.259, -2.67], [3.777, 1.259, -1.78], [3.777, 3.777, -1.78], [1.259, 1.259, -1.78], [1.259, 3.777, -1.78], [3.777, 2.518, -0.89], [3.777, 5.036, -0.89], [1.259, 2.518, -0.89], [1.259, 5.036, -0.89], [0.0, 0.0, 0.0], [0.0, 2.518, 0.0], [2.518, 0.0, 0.0], [2.518, 2.518, 0.0], [0.0, 1.259, 0.89], [0.0, 3.777, 0.89], [2.518, 1.259, 0.89], [2.518, 3.777, 0.89], [1.259, 3.777, 1.78], [1.259, 1.259, 1.78], [3.777, 3.777, 1.78], [3.777, 1.259, 1.78], [1.259, 0.0, 2.67], [1.259, 2.518, 2.67], [3.777, 0.0, 2.67], [3.777, 2.518, 2.67], [2.518, 2.518, 3.561], [2.518, 0.0, 3.561], [5.036, 2.518, 3.561], [5.036, 0.0, 3.561], [0.006, 3.791, 4.451], [5.034, 1.244, 4.451], [2.522, 3.79, 4.453], [2.512, 1.246, 4.452], [1.253, 1.243, 5.344], [3.786, 3.79, 5.341], [1.261, 3.782, 5.343], [3.776, 1.248, 5.337], [1.254, 2.513, 6.186], [3.781, 2.518, 6.182], [3.784, 5.039, 6.281], [1.252, -0.006, 6.285], [2.518, 2.518, 7.015], [-0.0, 2.515, 7.047], [2.521, 5.039, 7.185], [5.033, -0.003, 7.228], [2.514, 1.362, 8.007], [2.512, 3.679, 8.004], [5.032, 3.686, 8.056], [-0.004, 1.344, 8.054], [3.769, 1.678, 8.857], [3.765, 3.355, 8.854], [1.261, 3.356, 8.856], [1.259, 1.679, 8.856], [2.515, 5.032, 10.119], [3.809, 2.516, 10.777], [1.22, 2.514, 10.778], [5.025, -0.004, 11.903], [2.512, 3.745, 12.526], [2.512, 1.283, 12.525], [5.03, 2.517, 13.338], [3.755, -0.005, 14.151], [1.26, -0.006, 14.145], [2.505, 2.501, 14.986], [5.035, 1.244, 15.83], [5.024, 3.784, 15.849], [2.501, -0.016, 16.61], [1.269, 2.522, 17.418], [3.733, 2.481, 17.415], [5.029, 0.072, 18.241], [2.558, 3.768, 19.158], [2.404, 1.153, 19.093]]}}], "notes_on_the_results": {"notes": ["the search could add or remove atoms at the chemical potentials given, as if from a reservoir, and the interface energy includes what that gained; had the two crystals been their only source, with pure elements left over, the same cells would give 3.41 J/m², or less if those elements reacted in turn"]}, "run_times": ["structure search with the learned potential PET-MAD, 2 runs (102 to 156 atoms): 538 to 757 s each on 16 vCPUs (Intel Xeon).", "r²SCAN relaxation in our DFT code (102 atoms): 238 s on 16 vCPUs (AMD EPYC).", "r²SCAN single point in our DFT code (102 atoms): 183 s on 16 vCPUs (AMD EPYC)."]}